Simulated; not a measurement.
{"formula": "ZrFe4P12", "space_group": "Im-3", "property": "relaxed structure and formation energy", "method": {"name": "r²SCAN", "program": "dft", "known_error": "On compounds other than oxides and halides in our tests, it missed measured formation enthalpies by 0.06 eV per atom and volumes by 1.6% on average. Its competing phases and elements may have used any of our builds. Put on one zero, their energies agreed within 0.13 meV per atom in nine of ten, but about one magnetic run in fifty ended in another state."}, "notes": ["A learned potential took the relaxation's first steps, and DFT finished it. No distortion of lower symmetry was looked for, except any that an order of spins or orbitals brings, so the crystal may be unstable against one.", "The hull is built from a list of measured and predicted phases of these elements, in the same method. Most of those were relaxed by a learned potential and then loosely by DFT, which in a few left the potential's cell as it was.", "In our tests the cohesive energies of 22 transition metals missed by 0.4 eV per atom on average, and a compound carries its elements' errors in proportion.", "The states at the Fermi level are averaged over about 0.1 eV.", "The formation energy is relative to ω-Zr (lower in r²SCAN than its usual form), ferromagnetic bcc Fe and black P (measured enthalpies usually start from red P or else from white P, which lies higher).", "Our list of phases has no other structure of this formula, so none was compared.", "r²SCAN puts the magnetic metals Cr, Fe and Co too low in energy beside many of their compounds, so one that has been made can seem unstable, most of all where that element is among its competing phases. In our tests, the formation energies of CoSb, Co₂P, Zr₂Co, HfCo₂, FeGe, FeSi and Cr₃Si lay about 0.1 to 0.2 eV per atom above measured ones, but those of Pt's alloys with Cr or Fe (CrPt₃, FePt, FePt₃ and Fe₃Pt) lay about as far below."], "values": {"formation_energy_eV_per_atom": -0.462, "energy_above_hull_meV_per_atom": 68, "cohesive_energy_eV_per_atom": 4.28, "band_gap_eV": 0.0, "states_at_fermi_level_per_eV_per_atom": 0.07, "unenhanced_sommerfeld_coefficient_mJ_per_K2_per_mol_of_atoms": 0.17, "density_g_per_cm3": 4.95, "volume_Å3_per_atom": 13.53, "magnetic_order": "none", "dimensions_of_bonding": 3, "is_polar": false, "nearest_neighbours_Å": {"Fe–P": 2.22, "Zr–P": 2.92}, "neighbours": {"Zr": "12 P at 2.92 Å and 8 Fe at 3.34 Å [distorted ZrP₁₂ icosahedron]", "Fe": "6 P at 2.22 Å and 2 Zr at 3.34 Å [FeP₆ octahedron, angles 84 to 96°]", "P": "2 Fe at 2.22 Å, 2 P at 2.29 and 2.35 Å and 1 Zr at 2.92 Å"}, "shortest_distances_of_other_pairs_Å": {"Fe–Fe": 3.86}, "lowest_mixture_of_other_formulas": [{"formula": "FeP2", "space_group": "Pnnm", "share_of_atoms": 0.441, "formation_energy_eV_per_atom": -0.433, "structure_is_from": "the Materials Project"}, {"formula": "FeP4", "space_group": "C2/c", "share_of_atoms": 0.441, "formation_energy_eV_per_atom": -0.353, "structure_is_from": "the Materials Project"}, {"formula": "ZrP", "space_group": "P6_3/mmc", "share_of_atoms": 0.118, "formation_energy_eV_per_atom": -1.557, "structure_is_from": "the Materials Project"}], "energy_above_that_mixture_meV_per_atom": 68}, "structure": {"cell": {"a": 7.72}, "sites": [["Zr", "2a", 0, 0, 0], ["Fe", "8c", 0.25, 0.25, 0.25], ["P", "24g", 0, 0.1485, 0.3479]], "relaxed_in": "r²SCAN", "before_relaxation": {"source": "a calculated one from the Alexandria database", "space_group": "Im-3", "cell": {"a": 7.749}, "sites": [["Zr", "2a", 0, 0, 0], ["Fe", "8c", 0.25, 0.25, 0.25], ["P", "24g", 0, 0.1488, 0.3477]]}}, "notes_on_the_results": {"notes": ["Through its 12 P, Zr shares faces with 8 Fe. Through its 6 P, Fe shares faces with 2 Zr, and corners with 6 Fe (Fe–P–Fe 121°).", "No lower state came from starting with parallel or opposed spins.", "It has no gap, as the valence and conduction bands overlap, by at least 0.40 eV."]}, "run_times": {"relaxation_and_ground_state": ["The learned potential PET-OMat, first guess at the structure, which DFT may not use (17 atoms): 8 s on 4 vCPUs (AMD EPYC).", "r²SCAN single point, 7 runs (17 atoms): from 10 s (6×6×6 k-mesh, light settings) to 17 s (6×6×6 k-mesh, spin-polarised, light settings) on 4 vCPUs, summing to 92 s.", "r²SCAN single point, 3 runs (spin-polarised, light settings): from 8 s (17 atoms, 5×5×5 k-mesh) to 17 s (34 atoms, 54 k-points) on 16 vCPUs (AMD EPYC), summing to 36 s.", "r²SCAN relaxation (17 atoms, 6×6×6 k-mesh, 5 steps): 6 s on 16 vCPUs (AMD EPYC).", "r²SCAN single point with band energies, 2 runs (17 atoms, 6×6×6 k-mesh): 5 s (bands at 57 k-points) and 8 s (bands at 190 k-points) on 16 vCPUs (AMD EPYC).", "r²SCAN single point with band energies (17 atoms, 6×6×6 k-mesh, bands at 23 k-points): 19 s on 4 vCPUs (Intel Xeon).", "Together these used 23 vCPU-minutes."]}}